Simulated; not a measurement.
{"material": "amorphous SiO₂/largely crystalline HfO₂ with an oxide layer of 75% Mg and 25% Ca", "family": "dipole layers between amorphous silica and largely crystalline hafnia", "design": {"dopant": "Mg", "codopant": "Ca", "share": 25}, "added_cations_1e14_per_cm2": {"Ca": 1.81, "Mg": 5.44}, "method": "Learned potentials made this structure. NEP89 quenched the two films, and PET-MAD relaxed them, and then, with every mass set to 25 u, melted the middle of the stack at 5000 K, held it at 3200 K for 4.5 ps, cooled it to 1400 K in 9 ps and then to 100 K, and relaxed it. r²SCAN at 500 eV (PAW, Γ point, dipole correction) then relaxed it for up to 12 steps, towards 0.12 eV/Å. Atoms tagged 0 stayed where the potentials put them, and those tagged 2 moved as one body. The undoped stacks' and crystalline oxides' values were calculated beforehand in the DFT code, with the same PAW files. A threshold shift is the vacuum step of a blank, which is the same stack with a layer of HfO₂, less this stack's.", "check_against_measurements": "This method missed its check: for six elements, differences between mean shifts were 0.32 V off, where 0.25 was allowed and predicting no change gives 0.44. That supports a large change's direction, and not its size. The other quantities are unchecked. No measured shift was compared for Ca.", "limits": "There is no silicon channel, gate metal or fixed charge, and the layer was put at the interface by hand. The potentials have no explicit long-range electrostatics. PET-MAD's energies favour large dipoles more than r²SCAN's do, so it probably exaggerates differences between layers. The slab's free faces can set its gap. The melt's height is fixed by an assumed volume for each oxide, which the added thickness mostly repeats.", "note": "This is one small glass. Its step scatters from glass to glass by 0.6 to 1.2 V, depending on the layer, so only the mean of many is a prediction. A state's shares are as the DFT code divides it among the atoms, and another division would give other shares.", "zero_of_the_shifts": "The blank only adds HfO₂ to HfO₂, which should shift nothing, yet its vacuum step lies 0.26 ± 0.05 V from that of the stack with no layer, for an unknown cause. So the zero of these shifts is unsure by about that much, and those from the blank were mostly more negative than the measured ones.", "threshold_shift_of_all_cells_V": {"mean": -0.391, "standard_error": 0.074, "cells": 128, "mean_from_the_stack_with_no_layer": -0.126}, "r2SCAN": {"vacuum_step_hafnia_less_silica_eV": -1.393, "slab_gap_eV": 3.881, "highest_filled_state_shares": {"O": 0.95, "Si": 0.03, "Hf": 0.0, "Ca": 0.0, "Mg": 0.01}, "lowest_empty_state_shares": {"O": 0.4, "Si": 0.0, "Hf": 0.59, "Ca": 0.0, "Mg": 0.01}, "threshold_shift_V": -0.252, "largest_force_left_eV_per_angstrom": 0.104, "dopants": {"Ca": {"effective_coordination_number": 5.22, "oxygen_bond_angstrom": 2.346, "share_of_its_oxygens_on_Si": 0.6, "share_of_its_oxygens_on_Hf": 0.6}, "Mg": {"effective_coordination_number": 3.94, "oxygen_bond_angstrom": 2.016, "share_of_its_oxygens_on_Si": 0.56, "share_of_its_oxygens_on_Hf": 0.5}}, "Si_O_Si_bridges": 42, "oxygens_on_one_Si": 12, "O_O_bonds": 0}, "structure_from_the_learned_potentials": {"cell_angstrom": [10.5, 10.5, 28.0], "elements": "O Si Si O O Si Si O O Si O O Si O O O O O Si O O O O O O O O O Si O O Si O O O Si Si O O O Si O O O Si O O Si O O Si Si Si O Si O O O O Si O O Si Si Si O Si Si O O O O O O Hf O Hf Hf O O O O Hf Hf O Hf O O O O O O Hf Hf O O Hf Hf O O Hf O O Hf Hf O O O O Hf Hf O O Hf O O Hf O O O O O Hf O O Hf O Hf O Hf O O O O Hf O O O Hf O O O O Hf Ca O O Ca Mg O Mg O Mg O O Mg O Mg O Mg", "tags": "0111010000010110100011110101010100000000111101111010001110010101110110011122112221212211122212112211221222211112112111221212121112222212112211211111111111111111", "positions_angstrom": [[0.079, 10.281, 7.641], [6.927, 4.187, 12.914], [6.803, 7.138, 12.133], [1.107, 3.784, 9.852], [1.404, 2.57, 7.437], [6.213, 2.821, 8.981], [5.028, 10.358, 7.005], [2.867, 2.865, 5.327], [10.083, 4.404, 7.66], [9.795, 4.608, 6.049], [2.537, 8.238, 8.409], [6.561, 4.232, 9.675], [1.362, 2.436, 5.816], [5.732, 7.919, 13.033], [6.528, 9.641, 10.904], [9.0, 10.304, 5.482], [8.732, 0.153, 12.118], [5.268, 10.115, 8.584], [1.043, 3.939, 8.237], [8.203, 4.44, 5.698], [0.844, 9.354, 9.948], [4.611, 2.503, 9.268], [4.653, 7.294, 15.32], [0.991, 0.772, 11.84], [4.459, 1.349, 6.702], [10.328, 8.954, 14.087], [0.972, 0.906, 5.425], [8.174, 8.063, 11.922], [0.024, 10.211, 6.003], [2.407, 5.286, 11.805], [4.045, 9.175, 6.472], [3.57, 1.785, 10.286], [6.815, 3.069, 7.481], [0.403, 8.743, 5.482], [2.076, 5.134, 7.842], [9.358, 0.05, 8.693], [3.682, 5.298, 8.064], [0.218, 3.483, 5.288], [10.279, 6.094, 5.599], [7.656, 1.917, 5.362], [5.553, 5.19, 10.48], [2.326, 1.05, 9.557], [6.19, 6.676, 10.706], [3.04, 2.844, 11.368], [0.621, 7.326, 6.222], [4.173, 5.352, 9.626], [8.064, 3.357, 12.212], [5.76, 0.222, 10.017], [8.7, 9.402, 9.618], [2.228, 7.192, 6.012], [0.99, 0.457, 10.292], [4.264, 2.882, 6.173], [7.805, 0.562, 6.227], [8.265, 0.832, 7.772], [0.404, 1.98, 15.412], [6.779, 1.49, 9.746], [7.447, 5.877, 12.988], [6.435, 10.212, 6.223], [4.238, 3.925, 7.43], [1.493, 6.7, 11.778], [4.31, 6.599, 7.31], [1.032, 6.857, 10.223], [3.308, 7.849, 7.02], [1.74, 3.824, 11.374], [1.095, 7.993, 9.08], [10.092, 1.112, 9.698], [7.058, 3.302, 5.91], [8.126, 9.56, 11.155], [2.464, 7.82, 12.378], [5.545, 3.432, 5.293], [0.199, 7.421, 7.807], [0.664, 3.522, 12.509], [9.972, 2.119, 16.805], [6.363, 3.568, 14.276], [4.115, 3.558, 21.186], [0.233, 3.56, 22.66], [5.531, 8.896, 18.514], [3.132, 6.852, 16.524], [5.53, 5.313, 20.703], [3.001, 5.308, 20.898], [2.675, 0.056, 22.708], [9.391, 5.029, 17.109], [6.779, 1.807, 22.286], [0.326, 7.935, 15.73], [8.252, 5.308, 20.898], [6.78, 8.806, 22.286], [1.279, 6.627, 17.502], [4.387, 1.836, 16.67], [9.415, 7.096, 19.074], [7.924, 7.056, 22.71], [5.484, 3.561, 22.658], [5.528, 1.81, 20.7], [2.89, 3.231, 17.208], [1.53, 8.805, 22.288], [6.926, 10.438, 14.646], [9.481, 3.426, 19.098], [1.53, 5.306, 22.288], [4.116, 7.058, 21.187], [9.672, 0.208, 19.08], [1.472, 0.735, 15.309], [1.529, 1.807, 22.286], [0.234, 0.06, 22.659], [4.902, 9.505, 16.71], [9.367, 3.558, 21.186], [9.366, 7.059, 21.186], [0.233, 7.062, 22.662], [0.279, 1.811, 20.702], [1.4, 3.333, 15.487], [7.039, 1.95, 16.922], [8.707, 8.988, 18.505], [5.38, 5.044, 18.51], [3.002, 8.807, 20.898], [2.246, 8.758, 16.362], [0.157, 5.425, 18.543], [7.925, 0.056, 22.709], [3.866, 10.298, 14.471], [0.326, 1.832, 18.626], [4.215, 3.358, 18.934], [2.674, 7.054, 22.71], [3.001, 1.809, 20.897], [7.148, 7.928, 17.703], [8.251, 8.808, 20.898], [5.414, 9.145, 14.713], [2.676, 3.557, 22.712], [1.425, 3.76, 18.447], [9.365, 0.058, 21.185], [4.362, 0.08, 19.025], [8.119, 3.502, 17.544], [6.975, 10.334, 18.735], [4.115, 0.058, 21.185], [5.483, 0.062, 22.659], [0.281, 5.312, 20.704], [8.252, 1.809, 20.896], [5.483, 7.061, 22.661], [3.1, 0.099, 16.419], [0.28, 8.811, 20.702], [4.489, 0.622, 10.954], [9.796, 1.722, 14.268], [6.78, 5.306, 22.288], [5.53, 8.811, 20.703], [4.542, 7.013, 18.768], [6.726, 3.417, 18.998], [7.926, 3.556, 22.71], [5.747, 1.609, 18.507], [3.954, 6.327, 13.37], [2.07, 1.324, 17.785], [3.889, 4.988, 17.004], [1.858, 9.892, 13.292], [0.871, 4.839, 14.079], [6.793, 5.085, 17.135], [9.276, 7.194, 13.351], [2.036, 6.288, 14.973], [8.886, 10.447, 14.096], [5.473, 4.607, 12.018], [9.692, 9.034, 16.856], [6.249, 1.842, 15.158], [0.27, 6.273, 12.726], [9.652, 2.14, 12.288], [9.336, 6.733, 15.212], [8.071, 6.463, 16.656]]}, "structure_after_r2SCAN": {"cell_angstrom": [10.5, 10.5, 28.0], "elements": "O Si Si O O Si Si O O Si O O Si O O O O O Si O O O O O O O O O Si O O Si O O O Si Si O O O Si O O O Si O O Si O O Si Si Si O Si O O O O Si O O Si Si Si O Si Si O O O O O O Hf O Hf Hf O O O O Hf Hf O Hf O O O O O O Hf Hf O O Hf Hf O O Hf O O Hf Hf O O O O Hf Hf O O Hf O O Hf O O O O O Hf O O Hf O Hf O Hf O O O O Hf O O O Hf O O O O Hf Ca O O Ca Mg O Mg O Mg O O Mg O Mg O Mg", "tags": "0111010000010110100011110101010100000000111101111010001110010101110110011122112221212211122212112211221222211112112111221212121112222212112211211111111111111111", "positions_angstrom": [[0.079, 10.281, 7.641], [6.882, 4.073, 12.873], [6.762, 7.032, 12.117], [1.088, 3.724, 9.836], [1.404, 2.57, 7.437], [6.205, 2.788, 8.973], [5.028, 10.358, 7.005], [2.867, 2.865, 5.327], [10.083, 4.404, 7.66], [9.795, 4.608, 6.049], [2.537, 8.238, 8.409], [6.554, 4.201, 9.656], [1.362, 2.436, 5.816], [5.665, 7.766, 13.018], [6.509, 9.568, 10.863], [9.0, 10.304, 5.482], [8.714, 0.044, 12.062], [5.268, 10.115, 8.584], [1.043, 3.939, 8.237], [8.203, 4.44, 5.698], [0.825, 9.302, 9.955], [4.6, 2.471, 9.263], [4.522, 7.12, 15.309], [0.998, 0.699, 11.837], [4.459, 1.349, 6.702], [10.185, 8.792, 14.062], [0.972, 0.906, 5.425], [8.124, 7.963, 11.892], [0.024, 10.211, 6.003], [2.354, 5.184, 11.775], [4.045, 9.175, 6.472], [3.568, 1.731, 10.277], [6.815, 3.069, 7.481], [0.403, 8.743, 5.482], [2.076, 5.134, 7.842], [9.358, 0.05, 8.693], [3.682, 5.298, 8.064], [0.218, 3.483, 5.288], [10.279, 6.094, 5.599], [7.656, 1.917, 5.362], [5.53, 5.131, 10.458], [2.333, 0.98, 9.546], [6.173, 6.607, 10.678], [3.014, 2.772, 11.363], [0.621, 7.326, 6.222], [4.146, 5.32, 9.628], [8.015, 3.248, 12.166], [5.762, 0.195, 10.018], [8.695, 9.363, 9.574], [2.228, 7.192, 6.012], [0.998, 0.398, 10.291], [4.264, 2.882, 6.173], [7.805, 0.562, 6.227], [8.265, 0.832, 7.772], [0.25, 1.76, 15.363], [6.778, 1.464, 9.748], [7.404, 5.763, 12.964], [6.435, 10.212, 6.223], [4.238, 3.925, 7.43], [1.431, 6.583, 11.767], [4.31, 6.599, 7.31], [1.027, 6.801, 10.203], [3.308, 7.849, 7.02], [1.698, 3.724, 11.358], [1.101, 7.954, 9.083], [10.1, 1.082, 9.718], [7.058, 3.302, 5.91], [8.1, 9.452, 11.105], [2.391, 7.691, 12.406], [5.545, 3.432, 5.293], [0.199, 7.421, 7.807], [0.606, 3.391, 12.467], [9.773, 1.855, 16.721], [6.304, 3.422, 14.222], [3.861, 3.284, 21.092], [-0.021, 3.287, 22.566], [5.314, 8.626, 18.43], [2.964, 6.584, 16.434], [5.276, 5.039, 20.609], [2.747, 5.034, 20.804], [2.421, -0.217, 22.614], [9.178, 4.743, 16.98], [6.524, 1.534, 22.192], [0.148, 7.822, 15.752], [7.998, 5.035, 20.804], [6.525, 8.533, 22.192], [1.046, 6.363, 17.354], [4.17, 1.624, 16.616], [9.173, 6.827, 18.964], [7.67, 6.783, 22.616], [5.23, 3.287, 22.564], [5.274, 1.537, 20.606], [2.66, 2.998, 17.166], [1.276, 8.532, 22.194], [6.787, 10.267, 14.537], [9.228, 3.166, 19.002], [1.275, 5.033, 22.194], [3.862, 6.785, 21.093], [9.426, -0.039, 19.002], [1.311, 0.507, 15.286], [1.275, 1.534, 22.192], [-0.02, -0.213, 22.565], [4.788, 9.365, 16.646], [9.112, 3.284, 21.092], [9.112, 6.786, 21.092], [-0.021, 6.789, 22.568], [0.025, 1.538, 20.608], [1.234, 3.107, 15.462], [6.826, 1.672, 16.834], [8.469, 8.742, 18.445], [5.158, 4.777, 18.436], [2.748, 8.533, 20.804], [2.105, 8.513, 16.329], [-0.081, 5.171, 18.419], [7.671, -0.217, 22.615], [3.71, 10.102, 14.44], [0.091, 1.576, 18.548], [3.975, 3.107, 18.878], [2.42, 6.781, 22.616], [2.747, 1.536, 20.803], [6.935, 7.698, 17.588], [7.997, 8.535, 20.804], [5.273, 8.982, 14.679], [2.421, 3.284, 22.618], [1.18, 3.514, 18.386], [9.111, -0.215, 21.091], [4.1, -0.199, 18.908], [7.881, 3.246, 17.448], [6.737, 10.073, 18.711], [3.86, -0.215, 21.091], [5.229, -0.211, 22.565], [0.026, 5.039, 20.61], [7.997, 1.536, 20.802], [5.229, 6.788, 22.567], [2.939, -0.126, 16.416], [0.026, 8.538, 20.608], [4.505, 0.598, 10.968], [9.679, 1.559, 14.185], [6.526, 5.033, 22.194], [5.276, 8.538, 20.609], [4.316, 6.754, 18.68], [6.487, 3.137, 18.901], [7.671, 3.283, 22.616], [5.518, 1.334, 18.413], [3.888, 6.15, 13.341], [1.85, 1.084, 17.748], [3.696, 4.725, 16.94], [1.723, 9.733, 13.274], [0.743, 4.652, 14.043], [6.585, 4.85, 17.084], [9.216, 7.062, 13.33], [2.023, 5.962, 14.854], [8.757, 10.298, 14.029], [5.435, 4.518, 11.982], [9.482, 8.89, 16.819], [6.106, 1.651, 15.034], [0.183, 6.132, 12.664], [9.595, 2.011, 12.219], [9.229, 6.562, 15.192], [7.868, 6.209, 16.551]]}, "run_times": ["melt and quench of 2 cells with the learned potential PET-MAD, 64 runs (160 atoms): 2,763 to 6,867 s each on 4 vCPUs (AMD EPYC).", "r²SCAN relaxation, 128 runs (160 atoms): 96 to 1,149 s each on 16 vCPUs (AMD EPYC, Intel Xeon).", "HSE06 single point, 4 runs (160 atoms): 396 to 776 s each on 16 vCPUs (AMD EPYC, Intel Xeon)."]}